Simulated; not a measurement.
{"conductor": "Ru (hcp)", "boundary": "(11-21)[1-100] symmetric tilt boundary", "disorientation_deg": 35, "guest": "C", "series": ["The resistance that guests add to the (11-21)[1-100] symmetric tilt boundary of Ru (hcp)", "The resistance that C adds to conductors' grain boundaries"], "method": "Landauer transmission at zero bias between two semi-infinite perfect crystals, from plane-wave PAW DFT in our DFT code, in r²SCAN, PBEsol and LAK (the meta-GGA of Lebeda, Aschebrock and Kümmel), all on one structure. The junction's potential comes from a slab of 78 atoms, with about 15 Å or more of each crystal, k-points that span 38 Å or more, a Gaussian smearing of 0.1 eV and no search for lower electronic states. The program then solved that slab again with Fermi–Dirac occupations at 300 K, on k-points that it chose for an error of 1% in the resistance (512 inequivalent ones in r²SCAN, where the table of runs counts the first run's). Each crystal's potential comes from a bulk run of its own. The plane waves fade out smoothly around 450 eV in r²SCAN, 390 eV in PBEsol and 570 eV in LAK. The conductance per area, G, is averaged over the electrons' energies at 300 K, with the atoms at rest, and is summed over 675 inequivalent k-points in r²SCAN, which the program refined. With G₁ and G₂ the perfect crystals' ballistic conductances, the specific resistance is 1/G − (1/G₁ + 1/G₂)/2, a formula that takes the arriving electrons' directions to be randomised. 1 fΩ m² is 10⁻¹⁵ Ω m². Those sizes and methods are of the cell with 4.77 guests per nm². The clean boundary has the same cutoffs, in its own repeat.", "structure_found_by": "The clean boundary is flat, ordered and at 0 K. 2,897 trials on interatomic potentials, ranked by the learned potential PET-MAD, proposed its forms. r²SCAN relaxed the best in a periodic bicrystal, whose boundaries are about 13 Å apart, and this is the lowest that ended soundly, or the simplest that ties with it. It was then set between two perfect crystals at r²SCAN's lattice, which were held at the offset of that bicrystal's grains, and r²SCAN relaxed the 20 Å between them again, in a slab with about 7 Å or more of each. At 1.19 guests per nm², a learned potential proposed the guest's sites, r²SCAN relaxed 18 of them, and the lowest sound one was taken. Each denser cell starts from that site in a smaller repeat, with no new search, so it needn't be the lowest form at its coverage, and whether it would form wasn't calculated. Every cell was relaxed as a bicrystal with guests at one of its two boundaries, whose grains could part and slide, and then between perfect crystals as the clean one was. The guests are an ordered array, and not a random one. The dilute guest had no moment over 0.1 μB, so no cell has spin.", "tests": "On 15 ordered grain boundaries in 11 conductors, 25 Å of each crystal in the slab changed the resistance by at most 0.5%. Relaxing a region about 10 Å thicker around each of those boundaries changed its resistance by at most 2%. As a second code, SIESTA with TBtrans repeated 200 of our smaller ordered boundaries in PBEsol, on the same structures and by the same formula. Of those, 95 had a guest, and 183 were drawn at random. It gave no result on 2 more. Our DFT code's whole resistance differed from SIESTA's by a median 1.3%, and by at most 20%. In seven null tests, in which the guest was the host's own atom in a shaken supercell, the resistance came within 1.5% of the clean boundary's, and our margin for a real change is twice that. Without the refined run, what the guests add in the main method moved by a median 0.2% of the clean boundary's resistance, and by at most 3%, in 51 cells of 19 cases. A null test at copper's coherent twin was then 3.6% off, so without that run the margin is 7% at a boundary that reflects under a tenth.", "lab_check": "We found no usable measurement of what a known amount of an impurity adds to a boundary's resistance. On elemental metals' clean boundaries this method missed its lab check, as in earlier studies, since real polycrystals resisted up to several times as much.", "the_dilute_site": {"about": "In r²SCAN, PBEsol and RPBE, on r²SCAN's structures, scaled to each method's lattice, at a fixed length and at 0 K. A negative energy favours the boundary over the guest's lowest site in the bulk. In 20 tests, twice the area moved such an energy by about 0.04 eV on average (3 to 6% of the mean size), and by 0.2 eV at most. The lab check above isn't of these energies.", "sort": "an added atom", "distance_from_the_boundary's_plane_A": 0.3, "segregation_energy_eV": {"r²SCAN": -0.34, "PBEsol": -0.32, "RPBE": -0.3}}, "by_coverage": [{"guests_per_nm2": 1.19, "guests'_spacing_along_their_rows_and_between_those_A": [9.4, 9.0], "doubts": ["Some of these results are doubtful; see the notes after them."], "results": {"r²SCAN": {"specific_resistance_fOhm_m2": 0.471, "conductance_per_fOhm_m2": 0.9014, "perfect_crystal's_ballistic_conductance_per_fOhm_m2": 1.57, "percent_of_channels_reflected": 42.5, "program's_estimate_of_the_k_sum's_error_in_the_conductance_percent": 0.8}, "PBEsol": {"specific_resistance_fOhm_m2": 0.473, "conductance_per_fOhm_m2": 0.898, "perfect_crystal's_ballistic_conductance_per_fOhm_m2": 1.56, "percent_of_channels_reflected": 42.4, "program's_estimate_of_the_k_sum's_error_in_the_conductance_percent": 0.8}, "LAK": {"specific_resistance_fOhm_m2": 0.475, "conductance_per_fOhm_m2": 0.8986, "perfect_crystal's_ballistic_conductance_per_fOhm_m2": 1.57, "percent_of_channels_reflected": 42.7, "program's_estimate_of_the_k_sum's_error_in_the_conductance_percent": 0.8}}, "clean_boundary's_specific_resistance_fOhm_m2": {"r²SCAN": 0.396, "PBEsol": 0.398, "LAK": 0.398}, "added_resistance_fOhm_m2": {"r²SCAN": 0.075, "PBEsol": 0.075, "LAK": 0.077}, "added_as_percent_of_the_clean": {"r²SCAN": 19, "PBEsol": 19, "LAK": 19}, "agreement": "All 3 methods with a value have it raise the resistance, by 19%.", "in_r²SCAN": {"guest's_neighbours_within_1.25_times_its_shortest_bonds_A": {"Ru": [1.94, 1.94, 2.02, 2.04, 2.05, 2.18]}, "widening_over_the_clean_boundary_A": 0.06, "grains'_slide_from_the_start_A": 0.11, "largest_change_in_a_distance_under_3.5_A_from_the_start_A": 0.08, "guest's_Bader_charge_e": -0.87}, "notes_on_the_results": {"doubts": ["In LAK this cell or the clean one lacks the second, refined self-consistent run, so their difference is less sure."]}}, {"guests_per_nm2": 2.39, "guests'_spacing_along_their_rows_and_between_those_A": [5.0, 8.3], "results": {"r²SCAN": {"specific_resistance_fOhm_m2": 0.541, "conductance_per_fOhm_m2": 0.8481, "perfect_crystal's_ballistic_conductance_per_fOhm_m2": 1.57, "percent_of_channels_reflected": 45.9, "program's_estimate_of_the_k_sum's_error_in_the_conductance_percent": 0.7}, "PBEsol": {"specific_resistance_fOhm_m2": 0.543, "conductance_per_fOhm_m2": 0.8446, "perfect_crystal's_ballistic_conductance_per_fOhm_m2": 1.56, "percent_of_channels_reflected": 45.9, "program's_estimate_of_the_k_sum's_error_in_the_conductance_percent": 0.7}, "LAK": {"specific_resistance_fOhm_m2": 0.546, "conductance_per_fOhm_m2": 0.8457, "perfect_crystal's_ballistic_conductance_per_fOhm_m2": 1.57, "percent_of_channels_reflected": 46.2, "program's_estimate_of_the_k_sum's_error_in_the_conductance_percent": 0.7}}, "clean_boundary's_specific_resistance_fOhm_m2": {"r²SCAN": 0.396, "PBEsol": 0.398, "LAK": 0.398}, "added_resistance_fOhm_m2": {"r²SCAN": 0.145, "PBEsol": 0.145, "LAK": 0.148}, "added_as_percent_of_the_clean": {"r²SCAN": 37, "PBEsol": 36, "LAK": 37}, "agreement": "All 3 methods with a value have it raise the resistance, by 36% to 37%.", "in_r²SCAN": {"guest's_neighbours_within_1.25_times_its_shortest_bonds_A": {"Ru": [1.93, 1.95, 2.04, 2.04, 2.04, 2.19]}, "widening_over_the_clean_boundary_A": 0.13, "grains'_slide_from_the_start_A": 0.15, "largest_change_in_a_distance_under_3.5_A_from_the_start_A": 0.16, "guest's_Bader_charge_e": -0.87}}, {"guests_per_nm2": 4.77, "guests'_spacing_along_their_rows_and_between_those_A": [4.7, 4.5], "results": {"r²SCAN": {"specific_resistance_fOhm_m2": 0.645, "conductance_per_fOhm_m2": 0.7803, "perfect_crystal's_ballistic_conductance_per_fOhm_m2": 1.57, "percent_of_channels_reflected": 50.4, "program's_estimate_of_the_k_sum's_error_in_the_conductance_percent": 0.7}, "PBEsol": {"specific_resistance_fOhm_m2": 0.645, "conductance_per_fOhm_m2": 0.7789, "perfect_crystal's_ballistic_conductance_per_fOhm_m2": 1.56, "percent_of_channels_reflected": 50.2, "program's_estimate_of_the_k_sum's_error_in_the_conductance_percent": 0.7}, "LAK": {"specific_resistance_fOhm_m2": 0.654, "conductance_per_fOhm_m2": 0.7758, "perfect_crystal's_ballistic_conductance_per_fOhm_m2": 1.57, "percent_of_channels_reflected": 50.7, "program's_estimate_of_the_k_sum's_error_in_the_conductance_percent": 0.8}}, "clean_boundary's_specific_resistance_fOhm_m2": {"r²SCAN": 0.396, "PBEsol": 0.398, "LAK": 0.398}, "added_resistance_fOhm_m2": {"r²SCAN": 0.25, "PBEsol": 0.247, "LAK": 0.255}, "added_as_percent_of_the_clean": {"r²SCAN": 63, "PBEsol": 62, "LAK": 64}, "agreement": "All 3 methods with a value have it raise the resistance, by 62% to 64%.", "in_r²SCAN": {"guest's_neighbours_within_1.25_times_its_shortest_bonds_A": {"Ru": [1.95, 1.96, 2.03, 2.07, 2.08, 2.17]}, "widening_over_the_clean_boundary_A": 0.29, "grains'_slide_from_the_start_A": 0.21, "largest_change_in_a_distance_under_3.5_A_from_the_start_A": 0.25, "guest's_Bader_charge_e": -0.85}}], "the_boundary": {"about": "In r²SCAN, for the clean boundary in the periodic bicrystal. A bond joins atoms within 3.24 Å. An atom is disturbed if its neighbours lie, as a root mean square, over a tenth of the shortest bond from their places in either grain.", "lattice_constants_A": [2.704, 2.704, 4.262], "energy_J_m2": 0.995, "excess_volume_A3_per_A2": 0.05, "repeat's_area_A2": 20.9, "the_boundary's_plane_is": "no mirror or glide plane", "disturbed_atoms_per_nm2": 23.9, "net_bonds_missing_per_nm2": 0.0, "shortest_distances_A": {"bicrystal": {"Ru–Ru": 2.52}, "bulk": {"Ru–Ru": 2.64}}}, "structure_at_4.77_guests_per_nm2": {"guest's_place_among_the_atoms_between_counted_from_0": 16, "repeat_in_the_plane_A": [[4.6836, 0.0, 0.0], [-2.3418, 4.4716, 0.0]], "lower_crystal": {"fills_the_heights_below_A": 2.933, "vectors_A": [[4.6836, 0.0, 0.0], [-2.3418, 4.4716, 0.0], [-2.3418, 0.4088, 1.2888]], "atoms_A": [["Ru", 0.964, 1.956, 5.833], ["Ru", 2.525, -0.076, 6.477]]}, "atoms_between_A": [["Ru", 0.963, 1.138, 3.255], ["Ru", 0.182, 3.581, 3.9], ["Ru", 3.303, 1.549, 4.546], ["Ru", 2.527, 3.99, 5.19], ["Ru", 0.963, 1.96, 5.835], ["Ru", 0.182, 4.397, 6.481], ["Ru", 3.307, 2.366, 7.115], ["Ru", 0.184, 0.336, 7.758], ["Ru", 0.961, 2.774, 8.414], ["Ru", 2.528, 0.75, 9.055], ["Ru", -1.372, 3.201, 9.703], ["Ru", 0.148, 1.169, 10.336], ["Ru", 0.989, 3.581, 11.004], ["Ru", 2.516, 1.526, 11.637], ["Ru", -1.328, 4.026, 12.197], ["Ru", 0.077, 1.833, 12.947], ["C", 2.916, 2.54, 13.401], ["Ru", 1.309, 3.921, 13.877], ["Ru", 1.955, 1.345, 14.608], ["Ru", -1.093, 3.386, 15.179], ["Ru", -0.278, 0.966, 15.884], ["Ru", 1.228, 3.02, 16.488], ["Ru", 2.029, 0.591, 17.132], ["Ru", -1.094, 2.622, 17.764], ["Ru", 4.359, 0.176, 18.418], ["Ru", 1.243, 2.208, 19.069], ["Ru", -0.318, 4.234, 19.718], ["Ru", 3.584, 1.794, 20.353], ["Ru", 2.023, 3.825, 21.0], ["Ru", 1.243, 1.387, 21.641], ["Ru", -0.319, 3.418, 22.285], ["Ru", 3.586, 0.976, 22.932]], "upper_crystal": {"fills_the_heights_above_A": 23.255, "vectors_A": [[-4.6836, 0.0, 0.0], [2.3418, -4.4716, 0.0], [2.3418, -0.4088, 1.2888]], "atoms_A": [["Ru", 3.584, -2.271, 19.067], ["Ru", 2.023, -0.239, 19.711]]}}, "run_times": ["r²SCAN relaxation between two leads, in our DFT code, 4 runs (53 to 209 atoms): 9 to 27 s each on one H200.", "r²SCAN relaxation of a bicrystal and its third vector, in our DFT code, 4 runs (80 to 161 atoms): 14 to 21 s each on one H200.", "r²SCAN transmission in our DFT code, 4 runs (77 to 305 atoms): 224 to 4,669 s each on one H200.", "PBEsol transmission in our DFT code, 4 runs (77 to 305 atoms): 170 to 3,660 s each on one H200.", "transmission in our DFT code, with no result as it passed its time limit: 7,204 s on one H200.", "LAK transmission in our DFT code, in which at least one calculation stopped for want of memory: 277 s on 32 vCPUs (AMD EPYC).", "LAK transmission in our DFT code, 4 runs (77 to 305 atoms): 270 to 831 s each on one H200.", "r²SCAN relaxation of a bicrystal and its third vector, in our DFT code, 2 runs (40 to 41 atoms): 38 to 92 s each on 16 vCPUs (AMD EPYC)."]}